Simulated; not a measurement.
{"series": "Ag in the voids of amorphous Ta–N", "what_changes": "the share of N", "about": "These values are gathered from the members' own records, and the series may have further members that aren't given here. A pair of members is compared in the methods that have both. The methods disagree on it if two put it in opposite orders, each by more than any stated margin, and it's otherwise too close to tell if one is within that margin. Signs are counted likewise. A percentage is null where the mean size is within the margin. Agreement between methods doesn't show that they're right.", "quantities": [{"quantity": "the mean solution energy of an extra atom that was put into a void, against its element, in eV", "methods_and_checks": ["Plane-wave PAW DFT, on paths that a learned potential proposed, in cells of 100 to 120 atoms that learned potentials quenched. The other methods are single points on them, and PBEsol's and RPBE's are scaled to their own volumes. This missed its check. It rests on three loose measurements of Cu's activation energy, with a mark of 25% on average. The last probably includes the energy of solution, and our mean top over the element is 58% under it. We found no value that we could use for amorphous Ta–N, Ta–Si–N, Ti–Si–N, W–N or a carbide. In 32 scored cases in metallic glasses the same barrier was on average 53% off, and too low in all. So these single hops' barriers and rates shouldn't be taken for those of long-range diffusion. No solution energy was checked. Sites differ, so in nitrides and carbides a case's mean solution energy has a standard error of about 0.24 eV (34% of its typical size), and its mean barrier one of 0.23 eV (18%). In other hosts those are 0.16 eV (26%) and 0.18 eV (16%)."], "members": [{"member": "amorphous Ta₄N", "note": "In 2 of 6 places it took a host atom's site. Its record has doubts on 1 of 6 places.", "r²SCAN": 0.63, "PBEsol": 0.46, "RPBE": 0.69}, {"member": "amorphous Ta₂N", "note": "In 2 of 6 places it took a host atom's site. Its record has doubts on 4 of 6 places.", "r²SCAN": 1.3, "PBEsol": 0.96, "RPBE": 1.27}, {"member": "amorphous TaN", "note": "In 1 of 6 places it took a host atom's site. Its record has doubts on 2 of 6 places.", "r²SCAN": 1.61, "PBEsol": 1.37, "RPBE": 1.69}, {"member": "amorphous Ta₄N₅", "note": "Its record has doubts on 2 of 6 places.", "r²SCAN": 1.32, "PBEsol": 1.06, "RPBE": 1.47}], "agreement": {"margin": 0.05, "all methods": {"on_each_member's_sign": {"agree": 4, "disagree": 0}, "on_each_pair's_order": {"agree": 5, "disagree": 0, "too_close_to_tell": 1}}, "PBEsol against r²SCAN": {"on_each_member's_sign": {"agree": 4, "disagree": 0}, "on_each_pair's_order": {"agree": 5, "disagree": 0, "too_close_to_tell": 1}, "mean_difference": -0.253, "mean_absolute_difference_as_percent_of_the_mean_size": 20.8, "mean_absolute_difference_in_changes_between_members_as_percent_of_their_mean_size": 17.9}, "RPBE against r²SCAN": {"on_each_member's_sign": {"agree": 4, "disagree": 0}, "on_each_pair's_order": {"agree": 5, "disagree": 0, "too_close_to_tell": 1}, "mean_difference": 0.065, "mean_absolute_difference_as_percent_of_the_mean_size": 6.6, "mean_absolute_difference_in_changes_between_members_as_percent_of_their_mean_size": 18.9}}}, {"quantity": "the mean barrier of the lowest single hop that was found from where it came to rest, in eV", "methods_and_checks": ["Plane-wave PAW DFT, on paths that a learned potential proposed, in cells of 100 to 120 atoms that learned potentials quenched. The other methods are single points on them, and PBEsol's and RPBE's are scaled to their own volumes. This missed its check. It rests on three loose measurements of Cu's activation energy, with a mark of 25% on average. The last probably includes the energy of solution, and our mean top over the element is 58% under it. We found no value that we could use for amorphous Ta–N, Ta–Si–N, Ti–Si–N, W–N or a carbide. In 32 scored cases in metallic glasses the same barrier was on average 53% off, and too low in all. So these single hops' barriers and rates shouldn't be taken for those of long-range diffusion. No solution energy was checked. Sites differ, so in nitrides and carbides a case's mean solution energy has a standard error of about 0.24 eV (34% of its typical size), and its mean barrier one of 0.23 eV (18%). In other hosts those are 0.16 eV (26%) and 0.18 eV (16%)."], "members": [{"member": "amorphous Ta₄N", "note": "In 2 of 6 places it took a host atom's site. Its record has doubts on 1 of 6 places.", "r²SCAN": 2.19, "PBEsol": 2.14, "RPBE": 2.04}, {"member": "amorphous Ta₂N", "note": "In 2 of 6 places it took a host atom's site. Its record has doubts on 4 of 6 places.", "r²SCAN": 1.8, "PBEsol": 1.86, "RPBE": 1.68}, {"member": "amorphous TaN", "note": "In 1 of 6 places it took a host atom's site. Its record has doubts on 2 of 6 places.", "r²SCAN": 3.24, "PBEsol": 3.14, "RPBE": 2.93}, {"member": "amorphous Ta₄N₅", "note": "Its record has doubts on 2 of 6 places.", "r²SCAN": 2.13, "PBEsol": 2.02, "RPBE": 1.91}], "agreement": {"margin": 0.05, "all methods": {"on_each_member's_sign": {"agree": 4, "disagree": 0}, "on_each_pair's_order": {"agree": 6, "disagree": 0}}, "PBEsol against r²SCAN": {"on_each_member's_sign": {"agree": 4, "disagree": 0}, "on_each_pair's_order": {"agree": 6, "disagree": 0}, "mean_difference": -0.05, "mean_absolute_difference_as_percent_of_the_mean_size": 3.4, "mean_absolute_difference_in_changes_between_members_as_percent_of_their_mean_size": 12.8}, "RPBE against r²SCAN": {"on_each_member's_sign": {"agree": 4, "disagree": 0}, "on_each_pair's_order": {"agree": 6, "disagree": 0}, "mean_difference": -0.2, "mean_absolute_difference_as_percent_of_the_mean_size": 8.5, "mean_absolute_difference_in_changes_between_members_as_percent_of_their_mean_size": 14.6}}}, {"quantity": "the mean energy at that hop's top, against the guest's element, in eV", "methods_and_checks": ["Plane-wave PAW DFT, on paths that a learned potential proposed, in cells of 100 to 120 atoms that learned potentials quenched. The other methods are single points on them, and PBEsol's and RPBE's are scaled to their own volumes. This missed its check. It rests on three loose measurements of Cu's activation energy, with a mark of 25% on average. The last probably includes the energy of solution, and our mean top over the element is 58% under it. We found no value that we could use for amorphous Ta–N, Ta–Si–N, Ti–Si–N, W–N or a carbide. In 32 scored cases in metallic glasses the same barrier was on average 53% off, and too low in all. So these single hops' barriers and rates shouldn't be taken for those of long-range diffusion. No solution energy was checked. Sites differ, so in nitrides and carbides a case's mean solution energy has a standard error of about 0.24 eV (34% of its typical size), and its mean barrier one of 0.23 eV (18%). In other hosts those are 0.16 eV (26%) and 0.18 eV (16%)."], "members": [{"member": "amorphous Ta₄N", "note": "In 2 of 6 places it took a host atom's site. Its record has doubts on 1 of 6 places.", "r²SCAN": 2.82, "PBEsol": 2.61, "RPBE": 2.73}, {"member": "amorphous Ta₂N", "note": "In 2 of 6 places it took a host atom's site. Its record has doubts on 4 of 6 places.", "r²SCAN": 3.1, "PBEsol": 2.82, "RPBE": 2.95}, {"member": "amorphous TaN", "note": "In 1 of 6 places it took a host atom's site. Its record has doubts on 2 of 6 places.", "r²SCAN": 4.85, "PBEsol": 4.51, "RPBE": 4.62}, {"member": "amorphous Ta₄N₅", "note": "Its record has doubts on 2 of 6 places.", "r²SCAN": 3.45, "PBEsol": 3.08, "RPBE": 3.39}], "agreement": {"margin": 0.05, "all methods": {"on_each_member's_sign": {"agree": 4, "disagree": 0}, "on_each_pair's_order": {"agree": 6, "disagree": 0}}, "PBEsol against r²SCAN": {"on_each_member's_sign": {"agree": 4, "disagree": 0}, "on_each_pair's_order": {"agree": 6, "disagree": 0}, "mean_difference": -0.3, "mean_absolute_difference_as_percent_of_the_mean_size": 8.4, "mean_absolute_difference_in_changes_between_members_as_percent_of_their_mean_size": 8.4}, "RPBE against r²SCAN": {"on_each_member's_sign": {"agree": 4, "disagree": 0}, "on_each_pair's_order": {"agree": 6, "disagree": 0}, "mean_difference": -0.132, "mean_absolute_difference_as_percent_of_the_mean_size": 3.7, "mean_absolute_difference_in_changes_between_members_as_percent_of_their_mean_size": 8.9}}}]}